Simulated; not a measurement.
{"formula": "Fe2IrCu", "space_group": "Cmmm", "property": "Mössbauer parameters", "of": {"nucleus": "193Ir"}, "method": {"name": "r²SCAN", "program": "dft", "known_error": "These runs use the DFT code's usual PAW data, as the ground state did."}, "notes": ["The hyperfine field rests on the calculated magnetic order, leaves out its orbital and dipolar parts, which can be as large, and isn't given as a value. It has hardly been tested at this nucleus, and may be several times off.", "Spin–orbit coupling is left out, which can move the gradients at and beside Ir. In our tests it moved some heavy elements' by next to nothing, and Bi's in Bi₂Se₃ by over half.", "The gradients are those of the magnetic state, whose order, uneven filling of the orbitals or slight distortion can give a site a gradient or an asymmetry that the structure's symmetry forbids.", "The remaining notes are on the crystal's structure and ground state.", "r²SCAN puts the magnetic metals Cr, Fe and Co too low in energy beside many of their compounds, so one that has been made can seem unstable, most of all where that element is among its competing phases.", "r²SCAN can give a metal moments that are too large, or that the real one lacks, and can choose the wrong order."], "structure": {"cell": {"a": 5.297, "b": 6.979, "c": 2.762}, "sites": [["Fe", "4e", 0.25, 0.25, 0], ["Ir", "2c", 0.5, 0, 0.5], ["Cu", "2d", 0, 0, 0.5]], "relaxed_in": "r²SCAN", "starting_structure": "a calculated one from the Alexandria database"}, "values": {"sites": {"Ir": {"isomer_shift_mm_per_s": 0.91, "quadrupole_splitting_mm_per_s": -1.56, "Vzz_1e21_V_per_m2": -10.1, "asymmetry": 0.03, "Vzz_axis": "along c (towards a neighbouring Ir)", "contact_hyperfine_field_T": null}}}, "ground_state": {"method": "r²SCAN", "program": "dft", "energy_above_hull_meV_per_atom": 89, "magnetic_order": "antiferromagnetic"}, "notes_on_the_results": {"notes": ["The parameters are for atoms at rest. Velocities are for the γ ray of 73 keV. The splitting has the sign of eQVzz, for the ground level's tabulated quadrupole moment Q of +751 mb (Stone, IAEA, INDC(NDS)-0833, 2021).", "At Ir the calculation gives a contact hyperfine field of zero.", "By Löwdin's projections in the DFT code, Ir's d orbitals hold 8.13 electrons, and dxy + dx²−y² − (dxz + dyz)/2 − dz² is +0.08, with z along the axis of Vzz. These counts move charge from anions to cations, so they compare only between sites with like neighbours, and to about 0.03 electron. A positive imbalance makes Vzz more positive, but uneven p orbitals, which aren't counted, often outweigh it.", "The isomer shift is against Ir metal, from the density at the nucleus by a straight line that is fitted to the measured shifts of 7 sites. So few sites make the known error itself unsure, and five of them are complex ions, which we calculated in salts of our own choice."]}, "run_times": {"this_property": ["r²SCAN single point with electric field gradients (8 atoms, 3,888 k-points, spin-polarised): 55 s on 16 vCPUs (Intel Xeon).", "r²SCAN single point with electric field gradients on a coarser k-mesh as a check (8 atoms, 1,728 k-points, spin-polarised): 32 s on 16 vCPUs (Intel Xeon).", "r²SCAN single point (8 atoms, 2,028 k-points, spin-polarised): 77 s on 16 vCPUs (AMD EPYC).", "Together these used 44 vCPU-minutes."]}}